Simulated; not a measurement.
{"formula": "Cu2Au8Ga", "space_group": "C2/m", "property": "relaxed structure and formation energy", "method": {"name": "r²SCAN", "program": "dft", "known_error": "On alloys and other crystals with few anions or none in our tests, it missed measured formation enthalpies by 0.05 eV per atom and volumes by 1.5% on average. Its competing phases and elements may have used any of our builds. Put on one zero, their energies agreed within 0.13 meV per atom in nine of ten, but about one magnetic run in fifty ended in another state."}, "notes": ["A learned potential took the relaxation's first steps, and DFT finished it. No distortion of lower symmetry was looked for, except any that an order of spins or orbitals brings, so the crystal may be unstable against one.", "The values with spin–orbit coupling rest on a further run, with no atom moved. All the others leave it out.", "The hull is built from a list of measured and predicted phases of these elements, in the same method. Most of those were relaxed by a learned potential and then loosely by DFT, which in a few left the potential's cell as it was.", "In our tests the cohesive energies of 22 transition metals missed by 0.4 eV per atom on average, and a compound carries its elements' errors in proportion.", "The states at the Fermi level are averaged over about 0.1 eV.", "A label such as Au1 counts that element's sites, in the structure's order.", "The formation energy is relative to fcc Cu, fcc Au and α-Ga.", "Our list of phases has no other structure of this formula, so none was compared."], "structure": {"cell": {"a": 14.003, "b": 4.178, "c": 6.489, "beta": 108.46}, "sites": [["Cu", "4i", 0.2792, 0, 0.3595], ["Au", "4i", 0.1021, 0, 0.4561], ["Au", "4i", 0.1769, 0, 0.9271], ["Au", "4i", 0.3491, 0, 0.7897], ["Au", "4i", 0.4556, 0, 0.2712], ["Ga", "2a", 0, 0, 0]], "relaxed_in": "r²SCAN", "before_relaxation": {"source": "a calculated one from the Alexandria database", "space_group": "C2/m", "cell": {"a": 14.071, "b": 4.255, "c": 6.609, "beta": 109.14}, "sites": [["Cu", "4i", 0.278, 0, 0.3637], ["Au", "4i", 0.1017, 0, 0.4569], ["Au", "4i", 0.178, 0, 0.9288], ["Au", "4i", 0.3513, 0, 0.7927], ["Au", "4i", 0.4538, 0, 0.2733], ["Ga", "2a", 0, 0, 0]]}}, "values": {"formation_energy_eV_per_atom": -0.036, "energy_above_hull_meV_per_atom": 32, "cohesive_energy_eV_per_atom": 3.49, "band_gap_eV": 0.0, "states_at_fermi_level_per_eV_per_atom": 0.27, "unenhanced_sommerfeld_coefficient_mJ_per_K2_per_mol_of_atoms": 0.63, "density_g_per_cm3": 16.35, "volume_Å3_per_atom": 16.37, "magnetic_order": "none", "formation_energy_with_spin_orbit_eV_per_atom": -0.041, "band_gap_with_spin_orbit_eV": 0.0, "states_at_fermi_level_with_spin_orbit_per_eV_per_atom": 0.27, "dimensions_of_bonding": 3, "is_polar": false, "nearest_neighbours_Å": {"Cu–Au": 2.65, "Au–Ga": 2.67}, "neighbours": {"Cu": "10 Au at 2.65 to 2.99 Å and 2 Cu at 3.05 Å [cuboctahedron]", "Au1": "3 Cu (2 at 2.70 and 1 at 2.74 Å), 8 Au at 2.84 to 3.09 Å and 1 Ga at 2.85 Å", "Au2": "1 Ga at 2.67 Å, 3 Cu (1 at 2.72 and 2 at 2.99 Å) and 8 Au at 2.82 to 2.90 Å [cuboctahedron]", "Au3": "3 Cu (1 at 2.65 and 2 at 2.73 Å), 7 Au at 2.82 to 3.01 Å and 2 Ga at 2.98 Å", "Au4": "1 Cu at 2.71 Å, 9 Au at 2.82 to 3.01 Å and 2 Ga at 2.92 Å [cuboctahedron]", "Ga": "12 Au at 2.67 to 2.98 Å [cuboctahedron]"}, "shortest_distances_of_other_pairs_Å": {"Cu–Ga": 3.87}, "lowest_mixture_of_other_formulas": [{"formula": "CuAu2", "space_group": "I4/mmm", "share_of_atoms": 0.545, "formation_energy_eV_per_atom": -0.046, "structure_is_from": "Alexandria"}, {"formula": "Au3Ga2", "space_group": "Pnma", "share_of_atoms": 0.227, "formation_energy_eV_per_atom": -0.187, "structure_is_from": "Alexandria"}, {"formula": "Au", "share_of_atoms": 0.227}], "energy_above_that_mixture_meV_per_atom": 32}, "notes_on_the_results": {"notes": ["No lower state came from starting with parallel spins."]}, "run_times": {"relaxation_and_ground_state": ["The learned potential PET-MAD, first guess at the structure, which DFT may not use (11 atoms): 10 s on 4 vCPUs (Intel Xeon).", "r²SCAN single point, 2 runs (11 atoms): 20 s (200 k-points, light settings) and 26 s (72 k-points, spin-polarised) on 4 vCPUs (Intel Xeon).", "r²SCAN single point, 3 runs (11 atoms): from 9 s (200 k-points, spin-polarised, light settings) to 15 s (560 k-points) on 16 vCPUs (Intel Xeon), summing to 38 s.", "r²SCAN relaxation, 2 runs (11 atoms, 6 steps): 13 s (225 k-points) and 58 s (560 k-points) on 16 vCPUs (Intel Xeon).", "r²SCAN single point with band energies (11 atoms, 270 k-points, bands at 366 k-points): 38 s on 16 vCPUs (Intel Xeon).", "r²SCAN single point with density of states (11 atoms, 135 k-points, 1,080-point k-mesh for the density of states): 17 s on 16 vCPUs (Intel Xeon).", "r²SCAN+SOC single point with density of states (11 atoms, 135 k-points, 1,080-point k-mesh for the density of states): 92 s on 16 vCPUs (Intel Xeon).", "Together these used 72 vCPU-minutes."]}}